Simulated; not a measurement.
{"title": "The residual resistivity of CuAl2 (θ phase) with Nb on sites of Al, 2.9 for each 100 of all its sites, which is 4% of its Al sites", "composition, at.%": {"Cu": 33.3, "Al": 63.8, "Nb": 2.9}, "the perfect crystal": "CuAl2 (θ phase), I4/mcm (140)", "series": ["The residual resistivity of CuAl2 (θ phase) with Nb on sites of Al", "The residual resistivity of CuAl2 (θ phase) with defects, about 3 for each 100 of all the crystal's sites", "The residual resistivity of aluminides with Nb on sites of Al, about 3 for each 100 of all the crystal's sites"], "method": "The Kubo–Greenwood formula, summed by our own script on the levels and velocities of plane-wave PAW DFT in VASP 6.6.1, in r²SCAN, PBEsol and LDA, all on structures that PBEsol relaxed at 400 eV on 2×2×2 k-points. Each method has one self-consistent run on each cell, on 8 other inequivalent k-points, at 400 eV, with a Gaussian smearing of 0.1 eV and the PBE PAW datasets Al, Cu and Nb_pv. The runs have no spin, and no moments were tried. A periodic cell conducts perfectly by itself, so each one's conductivity, as a mean over directions, was summed with an added scattering rate η of 0.1 to 0.5 eV (a Lorentzian's half width), and fitted to 1/(ρ + aη) + cη. The result is the cells' mean ρ, and the extrapolation is our own. The atoms are at rest, so it leaves out phonons, as well as grain boundaries, surfaces, spin–orbit coupling and localisation beyond the cell.", "structures found by": "Three supercells of different shapes each had 70 Cu and 140 Al sites. In each, 6 random Al atoms were replaced by Nb. Each cell was shaken and relaxed on the learned potential PET-MAD, and PBEsol then relaxed its atoms and its cell. The disorder is frozen in, and wasn't annealed. We didn't calculate whether the crystal would hold so much, or would hold it in this form, so a real film may instead have other defects, clusters or a second phase.", "our tests": "We compared about 680 of our results with about 3 defects for each 100 sites, in PBEsol, with the dilute limit by another method and program, which they needn't match exactly. In hosts with ample carriers, about 530 defects with no spin gave a median of 0.99 times that limit, with four fifths between 0.78 and 1.22 times, and all between 0.3 and 2.5. Another 70 weak scatterers, whose limit is under 5 µΩ·cm, gave 0.8 to 2.3 times, and 34 that were run with spin 0.2 to 1.9. In semimetals and other hosts with few carriers, 46 gave 0.1 to 3.3 times. That leaves out the cases that we call unresolved and ten whose guests lay in another place, and no larger amount was compared. The functionals share these errors, so their spread is no bound on them.", "lab check": "This method narrowly passed its lab check on crystals. r²SCAN (or PBEsol, for three with moments) was off by a factor of 1.32 on average, where our limit for passing is 1.35, against the measured residual resistivities of 21 crystals with 2 to 26% of vacancies or solutes. It gave 0.6 to 1.3 times the measured value, but 3.5 times for one nitride whose perfect crystal is unstable. It put in the right order all ten pairs that differ only in amount, and whose measured values differ by over 20%. None had interstitials or exchanged atoms, and none was of NiAl, TiN, Ru, Mo, Rh or Ir.", "doubts": ["Some of these results are doubtful; see the notes after them."], "results": {"r²SCAN": {"the residual resistivity, in µΩ·cm": 44.0, "the same from each cell alone, µΩ·cm": [46.7, 39.7, 45.7], "the same from η of 0.2 to 0.6 eV, µΩ·cm": 45.6, "the same for the perfect crystal, which should give zero, µΩ·cm": 0.8, "states at the Fermi level, per eV and atom": 0.32, "the perfect crystal's states there": 0.29}, "PBEsol": {"the residual resistivity, in µΩ·cm": 43.2, "the same from each cell alone, µΩ·cm": [45.2, 39.5, 45.0], "the same from η of 0.2 to 0.6 eV, µΩ·cm": 44.6, "the same for the perfect crystal, which should give zero, µΩ·cm": 0.7, "states at the Fermi level, per eV and atom": 0.34, "the perfect crystal's states there": 0.31}, "LDA": {"the residual resistivity, in µΩ·cm": 42.9, "the same from each cell alone, µΩ·cm": [44.6, 39.4, 44.7], "the same from η of 0.2 to 0.6 eV, µΩ·cm": 44.2, "the same for the perfect crystal, which should give zero, µΩ·cm": 0.7, "states at the Fermi level, per eV and atom": 0.34, "the perfect crystal's states there": 0.31}}, "the methods' range, as % of their mean": 3, "the resistivity over the number of defects for each 100 of all the sites, µΩ·cm": {"r²SCAN": 15, "PBEsol": 15, "LDA": 15}, "each element's rough share of the states at the Fermi level within the atoms' spheres, in r²SCAN, %": {"Cu": 46, "Al": 35, "Nb": 19}, "the relaxed cells, in PBEsol": {"density, g/cm³": 4.71, "the perfect crystal's density, g/cm³": 4.49, "swelling over the perfect crystal with as many sites, % by volume (unsure by 0.5 points or more)": 0.0, "the largest principal strain of any cell against the perfect crystal, at equal volumes, % (unsure by up to 2 points)": 0.7, "rms move of the atoms from their sites, Å": 0.14, "shortest and typical distance from an atom of the first element to the nearest of the second, Å": {"Nb–Nb": [3.54, 5.13], "Nb–Cu": [2.65, 2.72], "Nb–Al": [2.6, 2.67], "Cu–Cu": [2.36, 2.4], "Cu–Al": [2.4, 2.51], "Al–Al": [2.6, 2.71]}}, "the first cell": {"vectors, Å": [[-11.98, -5.976, 4.78], [-6.029, 12.005, -4.81], [-3.017, -9.028, -12.083]], "atoms, Å": [["Al", -16.0, -6.97, -7.29], ["Al", -16.02, -5.06, -9.68], ["Al", -17.13, -3.93, -7.26], ["Al", -14.16, 0.87, -12.06], ["Al", -13.0, -3.97, -9.71], ["Al", -12.9, -2.14, -12.1], ["Al", -14.15, -0.99, -9.69], ["Al", -5.08, -8.06, -9.67], ["Al", -10.08, -1.1, -12.08], ["Al", -10.12, 0.84, -14.45], ["Al", -11.17, 2.03, -12.03], ["Al", -14.11, -5.02, -7.27], ["Al", -12.9, -9.87, -4.93], ["Al", -12.9, -7.99, -7.29], ["Al", -14.03, -6.9, -4.9], ["Al", -11.08, -2.05, -9.64], ["Al", -10.02, -5.05, -9.69], ["Al", -11.1, -3.93, -7.29], ["Al", -8.24, 0.84, -11.88], ["Al", -6.86, -3.93, -9.67], ["Al", -6.96, -2.11, -11.99], ["Al", -8.12, -0.93, -9.63], ["Al", -7.74, -4.76, -7.25], ["Al", -13.03, 2.01, -9.66], ["Al", -7.01, -8.05, -7.28], ["Al", -8.07, -6.98, -4.87], ["Al", -5.01, -2.04, -9.62], ["Al", -3.96, -6.83, -7.25], ["Al", -3.97, -4.99, -9.62], ["Al", -10.97, -7.94, -4.99], ["Al", -16.16, -1.06, -7.47], ["Al", -16.04, 0.93, -9.7], ["Al", -17.08, 2.03, -7.31], ["Al", -14.18, 0.89, -7.27], ["Al", -13.0, -3.93, -4.87], ["Al", -13.05, -2.05, -7.29], ["Al", -14.1, -0.96, -4.86], ["Al", -11.11, 3.95, -9.64], ["Al", -10.02, -0.91, -7.25], ["Al", -10.05, 0.98, -9.63], ["Al", -11.11, 2.07, -7.25], ["Al", -2.02, -4.88, -7.13], ["Al", -7.03, 2.08, -9.66], ["Al", -7.04, 3.99, -12.05], ["Al", -8.09, 5.13, -9.63], ["Al", -11.08, -2.03, -4.85], ["Al", -9.89, -6.9, -2.57], ["Al", -9.96, -5.03, -4.89], ["Al", -11.0, -3.91, -2.48], ["Al", -8.11, 1.0, -7.24], ["Al", -6.84, -3.91, -4.83], ["Al", -7.02, -1.96, -7.24], ["Al", -8.07, -0.9, -4.83], ["Al", -17.06, -2.01, -4.9], ["Al", -4.02, -0.97, -7.27], ["Al", -15.99, -5.04, -4.88], ["Al", -5.1, 2.08, -7.26], ["Al", -4.98, -2.04, -4.9], ["Al", -9.91, 5.14, -7.25], ["Al", -3.92, -4.94, -4.86], ["Al", -4.99, -3.96, -2.41], ["Al", -14.04, -5.05, -2.44], ["Al", -12.85, -7.99, -2.51], ["Al", -13.93, -6.9, -0.03], ["Al", -10.63, -7.62, -0.04], ["Al", -15.97, -0.97, -2.48], ["Al", -15.97, 0.96, -4.9], ["Al", -17.06, 2.03, -2.44], ["Al", -7.99, -5.02, -2.46], ["Al", -13.0, 2.03, -4.86], ["Al", -12.99, 3.97, -7.29], ["Al", -14.01, 5.06, -4.86], ["Al", -14.09, 0.95, -2.43], ["Al", -12.91, -3.93, -0.07], ["Al", -12.98, -2.05, -2.46], ["Al", -14.05, -0.94, -0.03], ["Al", -11.09, 3.93, -4.84], ["Al", -9.97, -0.95, -2.47], ["Al", -10.03, 0.94, -4.88], ["Al", -11.12, 2.03, -2.43], ["Al", -7.94, 7.08, -7.38], ["Al", -7.02, 2.08, -4.84], ["Al", -7.03, 4.02, -7.26], ["Al", -7.97, 4.97, -4.65], ["Al", -11.0, -2.01, -0.04], ["Al", -15.89, 5.13, -2.33], ["Al", -9.89, -4.96, -0.05], ["Al", -10.97, -3.91, 2.4], ["Al", -8.04, 0.92, -2.45], ["Al", -6.92, -3.96, -0.03], ["Al", -6.94, -2.05, -2.47], ["Al", -8.03, -0.94, -0.04], ["Al", -5.05, 3.92, -4.81], ["Al", -3.95, -0.98, -2.44], ["Al", -3.91, 0.88, -4.92], ["Al", -4.76, 1.78, -2.42], ["Al", -2.0, 0.92, -2.42], ["Al", -7.06, 7.92, -4.8], ["Al", -6.95, 9.94, -7.2], ["Al", -2.04, -0.99, 0.01], ["Al", -13.99, 7.03, -2.4], ["Al", -13.0, 2.03, -0.03], ["Al", -12.97, 3.97, -2.4], ["Al", -17.09, -3.97, -12.1], ["Al", -5.02, -2.04, 0.0], ["Al", -10.0, 4.91, -2.44], ["Al", -9.88, 6.92, -4.78], ["Al", -11.02, 8.0, -2.39], ["Al", -14.1, -5.11, -12.11], ["Al", -12.89, -9.88, -9.72], ["Al", -9.98, 0.94, -0.02], ["Al", -14.08, -6.94, -9.7], ["Al", -7.0, 2.03, -0.04], ["Al", -10.96, -4.08, -12.27], ["Al", -17.16, 3.87, -0.12], ["Al", -3.93, 4.97, -2.4], ["Al", -15.96, 0.95, -0.08], ["Al", -8.18, -1.09, -14.49], ["Al", -10.97, -7.92, -9.58], ["Al", -16.1, -1.09, -11.93], ["Al", -9.9, -11.07, -9.7], ["Al", -11.03, -9.92, -7.28], ["Al", -8.09, -5.13, -12.08], ["Al", -7.0, -9.99, -9.66], ["Al", -3.9, 0.89, 0.05], ["Al", -8.12, -6.95, -9.68], ["Al", -17.05, -8.07, -9.68], ["Al", -3.94, -7.01, -12.04], ["Al", -12.89, -2.03, 2.38], ["Al", -5.01, -4.01, -12.08], ["Al", -14.04, -11.02, -7.3], ["Al", -7.48, 1.54, -14.41], ["Al", -18.98, -2.01, -12.13], ["Al", -14.11, -12.92, -4.91], ["Cu", -18.08, -6.07, -8.45], ["Cu", -6.06, -0.01, -10.83], ["Cu", -15.01, -3.06, -10.9], ["Cu", -15.08, -3.03, -8.5], ["Cu", -12.11, 0.01, -13.22], ["Cu", -12.08, -0.04, -10.83], ["Cu", -14.97, -8.96, -6.13], ["Cu", -14.88, -8.9, -3.72], ["Cu", -12.07, -5.95, -8.49], ["Cu", -12.05, -5.93, -6.08], ["Cu", -8.98, -3.06, -10.8], ["Cu", -9.06, -2.96, -8.44], ["Cu", -9.0, -9.05, -6.08], ["Cu", -15.05, 2.98, -8.47], ["Cu", -6.02, -6.05, -8.5], ["Cu", -6.0, -6.06, -6.02], ["Cu", -18.15, 0.05, -8.52], ["Cu", -18.04, 0.04, -6.09], ["Cu", -15.06, -2.98, -6.08], ["Cu", -15.02, -3.02, -3.66], ["Cu", -12.09, 0.0, -8.44], ["Cu", -12.09, 0.0, -6.05], ["Cu", -9.08, 3.06, -10.86], ["Cu", -9.05, 3.05, -8.45], ["Cu", -11.99, -5.94, -3.66], ["Cu", -11.93, -5.92, -1.27], ["Cu", -9.06, -2.94, -6.04], ["Cu", -8.96, -3.0, -3.69], ["Cu", -6.06, 0.05, -8.45], ["Cu", -6.05, 0.07, -6.04], ["Cu", -5.97, -5.99, -3.63], ["Cu", -11.97, 6.01, -6.03], ["Cu", -2.88, -2.87, -6.03], ["Cu", -2.96, -2.94, -3.63], ["Cu", -5.99, 5.99, -8.48], ["Cu", -6.02, 5.96, -6.06], ["Cu", -15.0, 3.01, -6.08], ["Cu", -15.0, 3.01, -3.64], ["Cu", -15.02, -3.0, -1.25], ["Cu", -2.91, 2.97, -3.64], ["Cu", -12.06, -0.01, -3.65], ["Cu", -12.03, -0.02, -1.24], ["Cu", -9.06, 3.06, -6.05], ["Cu", -9.08, 2.91, -3.65], ["Cu", -11.93, -5.92, 1.18], ["Cu", -11.96, -5.99, 3.59], ["Cu", -8.96, -2.98, -1.27], ["Cu", -8.95, -2.97, 1.16], ["Cu", -5.98, -0.02, -3.67], ["Cu", -5.98, -0.05, -1.23], ["Cu", -9.03, 9.0, -6.02], ["Cu", -9.07, 9.04, -3.61], ["Cu", -15.04, 3.02, -1.23], ["Cu", -18.06, -6.05, -10.89], ["Cu", -12.03, 5.99, -3.63], ["Cu", -12.0, 5.99, -1.21], ["Cu", -12.0, 0.02, 1.17], ["Cu", -14.97, -8.99, -8.52], ["Cu", -9.06, 2.91, -1.23], ["Cu", -12.05, -6.01, -10.92], ["Cu", -5.9, 5.94, -3.63], ["Cu", -8.91, -3.08, -13.24], ["Cu", -11.95, -11.95, -8.51], ["Cu", -12.04, -11.98, -6.09], ["Cu", -9.03, -9.01, -10.92], ["Cu", -9.01, -9.03, -8.48], ["Cu", -2.92, 2.95, -1.2], ["Cu", -6.05, -6.04, -10.9], ["Cu", -9.06, 2.93, -15.67], ["Cu", -9.13, 2.99, -13.23], ["Nb", -17.62, -2.53, -9.7], ["Nb", -9.65, -6.6, -7.28], ["Nb", -5.06, -3.83, -7.23], ["Nb", -18.5, 2.51, -4.85], ["Nb", -8.14, 6.84, -2.41], ["Nb", -6.68, 3.61, -2.44]]}, "notes_on_the_results": {"doubts": ["In the relaxation up to 4 of a cell's atoms on sites moved by over 0.6 Å, so many of its defects may have changed their form, and the name says only how they began."]}, "run_times": ["relaxations with the learned potential PET-MAD, and not DFT, 4 runs (210 atoms): 28 to 43 s each on 4 vCPUs (AMD EPYC, Intel Xeon).", "PBEsol relaxation, in VASP, 7 runs (210 atoms): 405 to 4,442 s each on 32 vCPUs (AMD EPYC, Intel Xeon).", "r²SCAN single point with optical matrix elements, in VASP, 6 runs (210 atoms): 1,344 to 2,708 s each on 32 vCPUs (AMD EPYC, Intel Xeon).", "PBEsol single point with optical matrix elements, in VASP, 6 runs (210 atoms): 1,406 to 5,904 s each on 32 vCPUs (AMD EPYC, Intel Xeon).", "LDA single point with optical matrix elements, in VASP, 6 runs (210 atoms): 1,199 to 3,712 s each on 32 vCPUs (AMD EPYC, Intel Xeon)."]}